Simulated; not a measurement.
{"formula": "YCrO4F", "space_group": "C2/m", "property": "Seebeck coefficient against doping and temperature", "of": {"carriers": "holes"}, "method": {"name": "Boltzmann equation at a constant relaxation time, on r²SCAN's bands with spin–orbit coupling", "program": "The DFT code and BoltzTraP2 26.3.1", "known_error": "In our only tests with gaps over 1 eV in r²SCAN, on three oxides and TiCoSb, whose gaps reach 2.2 eV, it fell short of all 14 measured coefficients, typically by a third."}, "notes": ["BoltzTraP2 interpolated the bands from 121 k-points that symmetry leaves distinct, and misses further points near the edges by about 1 meV.", "Each mass is that of one parabolic band with as many holes and the same conductivity or Seebeck coefficient.", "While one sign of carrier conducts, the coefficient depends on how the relaxation time changes with energy, and not on its length. The second set of values has scattering in proportion to the density of states, which in doped crystals missed measurements by more, nearly always falling short, and sometimes had the wrong sign.", "Doping only moves the Fermi level in the static crystal's bands, which is crude at 10²¹ per cm³. Phonon drag and polarons are left out, and whether the crystal can be so doped or so heated isn't calculated.", "The remaining notes are on the crystal's structure and ground state.", "In a chromate or an alkali metal's vanadate, the gap in r²SCAN can be too wide, as four were by 15 to 23% in our tests."], "caution": "Some of these results are doubtful; see the notes after them.", "structure": {"cell": {"a": 9.204, "b": 7.156, "c": 6.625, "beta": 106.63}, "sites": [["Y", "4i", 0.2046, 0, 0.1053], ["Cr", "4i", 0.3499, 0, 0.7225], ["O", "4i", 0.2594, 0, 0.476], ["O", "4i", 0.4697, 0, 0.2462], ["O", "8j", 0.1983, 0.3185, 0.153], ["F", "4i", 0.0143, 0, 0.8197]], "relaxed_in": "r²SCAN", "starting_structure": "a calculated one from the Alexandria database"}, "values": {"net_doping_per_cm3": [1e+18, 1e+19, 1e+20, 1e+21], "seebeck_coefficient_microvolt_per_K": {"300 K": [778, 579, 381, 183], "600 K": [808, 610, 411, 208], "900 K": [826, 628, 429, 228]}, "seebeck_coefficient_with_scattering_by_density_of_states_microvolt_per_K": {"300 K": [778, 580, 383, 200], "600 K": [821, 623, 424, 222], "900 K": [832, 633, 434, 232]}, "seebeck_coefficient_by_axis_microvolt_per_K": {"best conducting": {"300 K": [790, 592, 394, 194], "600 K": [814, 615, 416, 213], "900 K": [823, 625, 426, 223]}, "second": {"300 K": [725, 527, 328, 123], "600 K": [763, 565, 366, 164], "900 K": [816, 618, 420, 227]}, "third": {"300 K": [772, 574, 376, 181], "600 K": [860, 663, 465, 274], "900 K": [973, 777, 579, 388]}}, "conductivity_over_relaxation_time_1e18_per_ohm_m_s": {"300 K": [0.0036, 0.036, 0.36, 3.4], "600 K": [0.0029, 0.029, 0.29, 2.8], "900 K": [0.0024, 0.024, 0.24, 2.3]}, "conductivity_over_relaxation_time_by_axis_1e18_per_ohm_m_s": {"best conducting": {"300 K": [0.0086, 0.086, 0.86, 8.4], "600 K": [0.0075, 0.075, 0.75, 7.3], "900 K": [0.0063, 0.063, 0.63, 6.0]}, "second": {"300 K": [0.0021, 0.021, 0.2, 1.6], "600 K": [0.0011, 0.011, 0.11, 0.93], "900 K": [0.0008, 0.008, 0.079, 0.71]}, "third": {"300 K": [0.00016, 0.0016, 0.016, 0.14], "600 K": [0.00014, 0.0014, 0.014, 0.14], "900 K": [0.00019, 0.0019, 0.019, 0.19]}}, "fermi_level_below_the_valence_band_top_eV": {"300 K": [-0.18, -0.12, -0.06, 0.01], "600 K": [-0.4, -0.28, -0.16, -0.03], "900 K": [-0.63, -0.45, -0.27, -0.09]}, "conductivity_mass_in_electron_masses": {"300 K": [7.8, 7.8, 7.9, 8.3], "600 K": [9.7, 9.7, 9.7, 10], "900 K": [12, 12, 12, 12]}, "seebeck_mass_in_electron_masses": {"300 K": [9.0, 9.0, 9.0, 8.2], "600 K": [5.7, 5.7, 5.7, 5.2], "900 K": [4.4, 4.4, 4.4, 4.1]}, "highest_power_factor_over_relaxation_time_1e10_W_per_m_K2_s": {"300 K": 11, "600 K": 12, "900 K": 12}, "doping_at_that_power_factor_per_cm3": {"300 K": 1e+21, "600 K": 1e+21, "900 K": 1e+21}, "seebeck_coefficient_at_that_power_factor_microvolt_per_K": {"300 K": 183, "600 K": 208, "900 K": 228}, "gap_of_these_bands_eV": 2.66}, "ground_state": {"method": "r²SCAN", "program": "dft", "energy_above_hull_meV_per_atom": 4, "magnetic_order": "none"}, "notes_on_the_results": {"notes": ["The holes are so heavy that they may hop rather than move in bands, which the calculation assumes.", "The bands have a gap of 2.66 eV, against a gap of 2.66 eV without spin–orbit coupling.", "Within 0.3 eV of their top, the valence bands have maxima at Γ (one valley) and at the zone-boundary point k = (0, 0, 0.5) (one valley, 0.26 eV lower). Here k is in the reciprocal axes of the conventional cell. Valleys with a barrier of under 15 meV between them count as one.", "The values without an axis are for grains of all orientations side by side. In so low a symmetry the axes are the conductivity's principal ones, which are found anew at each doping and temperature. It can conduct under 5% as well along the third as it does at best, so the coefficient there is of little use.", "The highest power factor is sought among the dopings of 10¹⁷ to 10²¹ per cm³ that give the coefficient the carriers' own sign, and leave the Fermi level within 0.5 eV of the gap. At 300, 600 and 900 K it is still rising at one of those limits."]}, "run_times": {"this_property": ["r²SCAN+SOC single point with band energies, 2 runs (14 atoms, 48 k-points): 18 s (bands at 57 k-points) and 29 s (bands at 104 k-points) on 16 vCPUs (Intel Xeon).", "BoltzTraP2, band interpolation and Boltzmann transport (14 atoms, 11 bands, 121 irreducible k-points): 5 s on 4 vCPUs (Intel Xeon).", "BoltzTraP2, band interpolation and search for valleys (14 atoms, 11 bands, 121 irreducible k-points): 2 s on 4 vCPUs (Intel Xeon).", "Together these used 13 vCPU-minutes."]}}